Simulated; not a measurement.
{"formula": "ScRhIrZn", "space_group": "Pmmm", "property": "relaxed structure and formation energy", "method": {"name": "r²SCAN", "program": "our DFT code", "known_error": "On alloys and other crystals with few anions or none in our tests, it missed measured formation enthalpies by 0.05 eV per atom and volumes by 1.5% on average. Its competing phases and elements may have used any of our builds. Put on one zero, their energies agreed within 0.13 meV per atom in nine of ten, but about one magnetic run in fifty ended in another state."}, "notes": ["A learned potential took the relaxation's first steps, and DFT finished it. No distortion of lower symmetry was looked for, except any that an order of spins or orbitals brings, so the crystal may be unstable against one.", "The values with spin–orbit coupling rest on a further run, with no atom moved. All the others leave it out. In our tests on six compounds, our DFT code and VASP differed by 0.01 eV per atom on average in the coupling's effect on the formation energy.", "The hull is built from a list of measured and predicted phases of these elements, in the same method. Most of those were relaxed by a learned potential and then loosely by DFT, which in a few left the potential's cell as it was.", "In our tests the cohesive energies of 22 transition metals missed by 0.4 eV per atom on average, and a compound carries its elements' errors in proportion.", "The states at the Fermi level are averaged over about 0.1 eV.", "The formation energy is relative to hcp Sc (ferromagnetic in r²SCAN, unlike the real metal; the moments lower that metal by about 40 meV per Sc atom), fcc Rh, fcc Ir and hcp Zn.", "Our list of phases has no other structure of this formula, so none was compared."], "values": {"formation_energy_eV_per_atom": -0.759, "energy_above_hull_meV_per_atom": 31, "cohesive_energy_eV_per_atom": 5.28, "band_gap_eV": 0.0, "states_at_fermi_level_per_eV_per_atom": 0.36, "unenhanced_sommerfeld_coefficient_mJ_per_K2_per_mol_of_atoms": 0.85, "density_g_per_cm3": 11.37, "volume_Å3_per_atom": 14.81, "magnetic_order": "none", "formation_energy_with_spin_orbit_eV_per_atom": -0.745, "band_gap_with_spin_orbit_eV": 0.0, "states_at_fermi_level_with_spin_orbit_per_eV_per_atom": 0.37, "dimensions_of_bonding": 3, "is_polar": false, "nearest_neighbours_Å": {"Ir–Zn": 2.67, "Sc–Rh": 2.67}, "neighbours": {"Sc": "4 Rh at 2.67 Å, 4 Ir at 2.70 Å, 4 Zn at 3.03 Å and 2 Sc at 3.22 Å", "Rh": "4 Sc at 2.67 Å, 4 Zn at 2.70 Å and 4 Ir at 3.03 Å", "Ir": "4 Zn at 2.67 Å, 4 Sc at 2.70 Å and 4 Rh at 3.03 Å", "Zn": "4 Ir at 2.67 Å, 4 Rh at 2.70 Å and 4 Sc at 3.03 Å"}, "shortest_distances_of_other_pairs_Å": {"Rh–Rh": 3.22, "Ir–Ir": 3.22, "Zn–Zn": 3.22}, "lowest_mixture_of_other_formulas": [{"formula": "ScIr", "space_group": "Pm-3m", "share_of_atoms": 0.333, "formation_energy_eV_per_atom": -1.122, "structure_is_from": "the Materials Project"}, {"formula": "Rh3Zn4", "space_group": "R-3", "share_of_atoms": 0.292, "formation_energy_eV_per_atom": -0.451, "structure_is_from": "Alexandria"}, {"formula": "ScRh3Zn2", "space_group": "P-3m1", "share_of_atoms": 0.25, "formation_energy_eV_per_atom": -0.716, "structure_is_from": "OQMD"}, {"formula": "ScIr2", "space_group": "P6_3/mmc", "share_of_atoms": 0.125, "formation_energy_eV_per_atom": -0.848, "structure_is_from": "OQMD"}], "energy_above_that_mixture_meV_per_atom": 31}, "structure": {"cell": {"a": 3.216, "b": 4.251, "c": 4.331}, "sites": [["Sc", "1a", 0, 0, 0], ["Rh", "1f", 0.5, 0.5, 0], ["Ir", "1d", 0.5, 0, 0.5], ["Zn", "1g", 0, 0.5, 0.5]], "relaxed_in": "r²SCAN", "before_relaxation": {"source": "a calculated one from the Alexandria database", "space_group": "Pmmm", "cell": {"a": 3.226, "b": 4.314, "c": 4.371}, "sites": [["Sc", "1a", 0, 0, 0], ["Rh", "1f", 0.5, 0.5, 0], ["Ir", "1d", 0.5, 0, 0.5], ["Zn", "1g", 0, 0.5, 0.5]]}}, "notes_on_the_results": {"notes": ["The ScIr₂ in the mixture lies 37 meV per atom below a measured form, which is in space group Fd-3m (COD 2310175).", "No lower state came from starting with parallel or opposed spins."]}, "run_times": {"relaxation_and_ground_state": ["The learned potential PET-MAD, first guess at the structure, which DFT may not use (4 atoms): 20 s on 4 vCPUs (AMD EPYC).", "Our DFT code, r²SCAN single point, 10 runs: from 7 s (4 atoms, 160 k-points, spin-polarised) to 18 s (8 atoms, 280 k-points, spin-polarised, light settings) on 4 vCPUs (AMD EPYC), summing to 1.9 min.", "Our DFT code, r²SCAN relaxation (4 atoms, 576 k-points, 5 steps): 13 s on 4 vCPUs (AMD EPYC).", "Our DFT code, r²SCAN relaxation (4 atoms, 3,388 k-points, 7 steps): 15 s on 16 vCPUs (AMD EPYC).", "Our DFT code, r²SCAN single point with band energies (4 atoms, 756 k-points, bands at 570 k-points): 10 s on 4 vCPUs (AMD EPYC).", "Our DFT code, r²SCAN single point with density of states (4 atoms, 2,662 k-points): 22 s on 4 vCPUs (AMD EPYC).", "Our DFT code, r²SCAN+SOC single point with density of states (4 atoms, 2,662 k-points): 20 s on 16 vCPUs (AMD EPYC).", "Together these used 21 vCPU-minutes."]}}